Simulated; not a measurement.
{"material": "amorphous Ga₀.₆Zr₀.₄O₁.₄₆N₀.₁₆ on monolayer WSe₂", "family": "amorphous insulators on monolayer channels", "design": {"channel": "WSe2", "host": "Ga", "guest": "Zr", "share": 0.4, "nitrogen": 0.1}, "what": "one periodic stack of amorphous Ga₀.₆Zr₀.₄O₁.₄₆N₀.₁₆ and monolayer WSe₂, with two interfaces", "formula": "Ga30W12Zr20H8N8O77Se24", "method": "A stack is periodic, with one perfect trigonal prismatic sheet of 12 formula units between the two faces of a film of the insulator. The film was melted and quenched alone by the learned potential PET-MAD, with every mass set to 25 u, and four hydrogens on each face, which extra anions balance (two H₂O in an oxide). Restraints kept it within 21 Å, the anions apart, and each hydrogen on an anion near its face. That potential, with D3's dispersion, laid the sheet on the film and set the stack's height. Then r²SCAN+rVV10 relaxed its atoms for up to about eight steps at Γ, and r²SCAN at one other k-point lined up the sheet and the film's middle by the potentials at their atoms. The insulator's edges are medians over 6 cells of the glass alone, which PET-MAD quenched and r²SCAN relaxed. They are from PBE0 with 1/ε∞ of exact exchange, in one snapshot of PET-MAD's zero-point and 300 K vibrations. The sheet is cut from the 2H crystal, as r²SCAN+rVV10 relaxes that. Its edges are the free sheet's in HSE06, each moved as spin–orbit coupling moves r²SCAN's. The code is our DFT code, but for the crystal, the spin–orbit shifts and the glass's ε∞, which are VASP's.", "check_against_measurements": {"summary": "This method failed its check, against 20 barriers for holes by photoemission on MoS₂ and WS₂ of one or more layers. A change of insulator was 1.31 eV off (root mean square), where 0.5 was allowed and predicting no change gives 1.28. The values were 1.0 eV off, and the worst, one each of TiO₂ and ZnO, 2.5 eV. Three changes of channel on silica were 0.95 eV off, against 0.57. Six conduction edges by internal photoemission were from 0.4 eV too low to 1.4 eV too high. These figures are from before hydrogen was tethered to the anions in the melt. The channel's gap, which the barrier for electrons subtracts, is unchecked, as are the density, the permittivity and the bonds.", "properties": {}}, "caveats": ["The barriers rest on the dipoles of the film's faces, which the potential and the assumed amount of hydrogen set, and the standard errors leave that out. The potential feels no long-range field, and nothing keeps a film unpolarised. So a stack's barriers are for the film's middle, between faces whose own can differ by 2 eV. An insulator that is grown on a sheet may meet it quite differently, and its screening of the sheet's gap isn't included.", "A stack has a gap if r²SCAN gives it over 0.3 eV at its one k-point. The others are averaged in, and the mean is unsound if they are the majority.", "By our own rule, a cell is partly crystallised if its cations' strongest Bragg peak is over half a perfect crystal's. Glassy ones have 0.15 to 0.4 of it, and some lie between.", "The hybrid's gaps of these glasses can miss those of real films by about 2 eV either way. Silica's is 9.9 eV against a measured 8.9 (Afanas'ev and Stesmans, 2000).", "The quick quench leaves defects in some films, such as molecules of water, or silicon with under four anions."], "this_stack": {"electron_barrier_ev": 0.537, "hole_barrier_ev": 2.578, "r2scan_gap_at_one_k_point_ev": 2.309}, "mean_of_all_stacks": {"electron_barrier_ev": 0.635, "hole_barrier_ev": 2.481, "percent_with_a_gap": 100.0}, "partly_crystallised": false, "strongest_bragg_peak_of_the_cations": 0.181, "closest_pair_across_without_hydrogen": {"atoms": "Se–O", "angstrom": 3.08}, "hydrogens_on_no_anion": 0, "oxygens_with_two_or_more_hydrogens": 0, "quench_ps": 14.7, "structure_from_learned_potential": {"lattice_angstrom": [[11.424, 0.0, 0.0], [-5.712, 9.894, 0.0], [0.0, 0.0, 26.626]], "sites_fractional": [["W", 0.1687, 0.6702, 0.0604], ["Se", 0.8336, 0.3353, 0.9985], ["Se", 0.8341, 0.3367, 0.1227], ["W", 0.3344, 0.0034, 0.0602], ["Se", 0.0014, 0.6708, 0.9985], ["Se", 0.0014, 0.6708, 0.122], ["W", 0.1681, 0.1698, 0.0604], ["Se", 0.8345, 0.8372, 0.9973], ["Se", 0.8339, 0.8359, 0.1227], ["W", 0.3349, 0.5032, 0.0603], ["Se", 0.0012, 0.17, 0.9985], ["Se", 0.0008, 0.1694, 0.1229], ["W", 0.5011, 0.8365, 0.0602], ["Se", 0.1677, 0.5026, 0.9982], ["Se", 0.168, 0.5033, 0.1228], ["W", 0.5006, 0.3368, 0.0599], ["Se", 0.1683, 0.0037, 0.9977], ["Se", 0.1676, 0.0032, 0.1228], ["W", 0.6675, 0.6703, 0.0597], ["Se", 0.3342, 0.3364, 0.9976], ["Se", 0.3343, 0.3366, 0.1228], ["W", 0.8337, 0.0024, 0.0603], ["Se", 0.5008, 0.6699, 0.9974], ["Se", 0.5014, 0.6701, 0.1226], ["W", 0.6668, 0.1692, 0.0607], ["Se", 0.3343, 0.8361, 0.9979], ["Se", 0.3344, 0.8368, 0.1228], ["W", 0.8333, 0.503, 0.0602], ["Se", 0.5014, 0.1698, 0.9979], ["Se", 0.5002, 0.1703, 0.1228], ["W", 0.0009, 0.838, 0.0601], ["Se", 0.6678, 0.5031, 0.9972], ["Se", 0.6663, 0.5038, 0.1219], ["W", 0.001, 0.3365, 0.0607], ["Se", 0.6674, 0.0034, 0.9978], ["Se", 0.6675, 0.0026, 0.123], ["O", 0.9029, 0.4299, 0.5716], ["O", 0.0038, 0.9875, 0.2676], ["Ga", 0.1695, 0.0193, 0.7178], ["Ga", 0.964, 0.7548, 0.796], ["O", 0.4884, 0.4308, 0.7529], ["O", 0.8966, 0.7662, 0.6428], ["O", 0.1686, 0.4544, 0.616], ["N", 0.1133, 0.9484, 0.4675], ["O", 0.946, 0.6802, 0.5244], ["Ga", 0.0955, 0.4727, 0.4106], ["O", 0.3987, 0.0032, 0.8921], ["O", 0.5876, 0.1567, 0.5029], ["N", 0.7627, 0.76, 0.4715], ["O", 0.2699, 0.5924, 0.5169], ["Zr", 0.4074, 0.7866, 0.4774], ["O", 0.2403, 0.6739, 0.8576], ["O", 0.163, 0.9177, 0.5836], ["Ga", 0.3126, 0.5963, 0.5852], ["O", 0.9804, 0.5993, 0.7866], ["O", 0.2435, 0.7136, 0.6854], ["O", 0.8216, 0.3451, 0.2902], ["O", 0.1173, 0.8363, 0.8364], ["O", 0.6158, 0.0371, 0.8168], ["O", 0.1154, 0.1691, 0.5759], ["O", 0.9741, 0.4894, 0.9001], ["Ga", 0.9891, 0.3537, 0.2957], ["O", 0.5042, 0.4374, 0.4923], ["O", 0.0696, 0.1012, 0.3694], ["O", 0.1946, 0.4497, 0.8063], ["Zr", 0.2824, 0.8585, 0.6142], ["N", 0.5422, 0.9393, 0.7018], ["Ga", 0.4923, 0.3942, 0.369], ["Ga", 0.3545, 0.8722, 0.7227], ["O", 0.1904, 0.7338, 0.4774], ["O", 0.395, 0.4942, 0.5657], ["N", 0.2426, 0.4095, 0.7012], ["O", 0.4015, 0.8872, 0.5415], ["Zr", 0.7849, 0.2945, 0.467], ["Zr", 0.6689, 0.2599, 0.3464], ["O", 0.6984, 0.159, 0.4108], ["O", 0.7666, 0.9417, 0.79], ["Ga", 0.4426, 0.2097, 0.617], ["O", 0.8012, 0.7087, 0.8318], ["Zr", 0.9332, 0.0086, 0.6239], ["O", 0.5122, 0.2589, 0.403], ["Ga", 0.9281, 0.2498, 0.7028], ["Ga", 0.7581, 0.6252, 0.6774], ["Ga", 0.611, 0.1178, 0.6765], ["O", 0.7866, 0.4759, 0.671], ["O", 0.5874, 0.372, 0.3124], ["O", 0.8091, 0.8516, 0.3614], ["Ga", 0.8971, 0.263, 0.5849], ["O", 0.3823, 0.9225, 0.4281], ["Zr", 0.6546, 0.7524, 0.407], ["O", 0.706, 0.4142, 0.4834], ["Ga", 0.8161, 0.5773, 0.3789], ["Zr", 0.8225, 0.4321, 0.7468], ["Ga", 0.8992, 0.5391, 0.2763], ["Zr", 0.5997, 0.8054, 0.6621], ["O", 0.5755, 0.7311, 0.7396], ["O", 0.812, 0.4158, 0.3907], ["O", 0.4957, 0.6185, 0.8365], ["Zr", 0.6168, 0.6176, 0.7838], ["Zr", 0.0515, 0.5088, 0.8334], ["O", 0.6078, 0.89, 0.5071], ["Zr", 0.3383, 0.4634, 0.4865], ["Ga", 0.9062, 0.9883, 0.7446], ["O", 0.0683, 0.5461, 0.2819], ["O", 0.7866, 0.6209, 0.7458], ["O", 0.47, 0.0513, 0.6145], ["Ga", 0.6756, 0.56, 0.4709], ["Zr", 0.3028, 0.8795, 0.8361], ["O", 0.1687, 0.6718, 0.588], ["O", 0.2591, 0.1848, 0.7572], ["Zr", 0.5994, 0.0346, 0.5548], ["Ga", 0.1486, 0.2738, 0.3411], ["O", 0.3299, 0.3595, 0.3494], ["Ga", 0.9436, 0.8006, 0.4715], ["O", 0.7135, 0.924, 0.5968], ["O", 0.547, 0.8449, 0.4034], ["O", 0.3913, 0.7883, 0.7837], ["O", 0.3739, 0.1706, 0.5493], ["O", 0.515, 0.2138, 0.688], ["Ga", 0.7542, 0.3872, 0.6113], ["O", 0.0735, 0.2632, 0.2772], ["Ga", 0.4222, 0.4478, 0.6898], ["O", 0.8046, 0.9264, 0.6858], ["Ga", 0.5885, 0.9025, 0.7696], ["Zr", 0.4626, 0.2252, 0.758], ["O", 0.3678, 0.0116, 0.7745], ["Zr", 0.1742, 0.0582, 0.536], ["O", 0.8148, 0.1785, 0.5257], ["Ga", 0.1702, 0.0803, 0.4177], ["O", 0.9575, 0.7057, 0.417], ["N", 0.9619, 0.2059, 0.638], ["Zr", 0.0673, 0.5916, 0.5255], ["O", 0.203, 0.4126, 0.4361], ["O", 0.0305, 0.3419, 0.3621], ["Zr", 0.484, 0.2536, 0.4811], ["Ga", 0.5405, 0.9957, 0.3898], ["O", 0.2595, 0.9447, 0.6849], ["O", 0.8235, 0.5417, 0.218], ["Ga", 0.7232, 0.8316, 0.5332], ["O", 0.3524, 0.2973, 0.6431], ["Zr", 0.815, 0.1406, 0.8165], ["O", 0.1657, 0.9425, 0.3635], ["O", 0.9997, 0.4379, 0.7091], ["N", 0.642, 0.5584, 0.3957], ["O", 0.7575, 0.2233, 0.7201], ["O", 0.5526, 0.0694, 0.3292], ["Ga", 0.3458, 0.6222, 0.8199], ["Ga", 0.1723, 0.3008, 0.7596], ["Ga", 0.1724, 0.287, 0.6352], ["O", 0.4698, 0.6411, 0.4574], ["O", 0.7148, 0.2038, 0.6155], ["O", 0.4381, 0.7473, 0.6179], ["Ga", 0.5526, 0.5162, 0.5915], ["N", 0.9819, 0.1772, 0.758], ["O", 0.921, 0.9127, 0.5536], ["O", 0.6452, 0.3391, 0.7846], ["O", 0.1586, 0.6377, 0.3794], ["Zr", 0.9838, 0.8994, 0.3308], ["Ga", 0.8902, 0.7409, 0.5766], ["O", 0.6999, 0.6596, 0.5602], ["O", 0.5945, 0.3743, 0.5911], ["O", 0.9881, 0.4413, 0.4689], ["O", 0.0093, 0.9037, 0.7538], ["Ga", 0.1723, 0.5284, 0.6824], ["O", 0.8905, 0.15, 0.8818], ["N", 0.5802, 0.5933, 0.6578], ["O", 0.8875, 0.3442, 0.8057], ["O", 0.9007, 0.6682, 0.3183], ["O", 0.0873, 0.0731, 0.6719], ["Zr", 0.1743, 0.8046, 0.4098], ["O", 0.2832, 0.2128, 0.4645], ["H", 0.8089, 0.4648, 0.1981], ["H", 0.1146, 0.5931, 0.3133], ["H", 0.021, 0.0798, 0.2619], ["H", 0.5779, 0.3963, 0.2787], ["H", 0.9277, 0.1579, 0.9148], ["H", 0.8097, 0.7549, 0.863], ["H", 0.0166, 0.5602, 0.9248], ["H", 0.4959, 0.0478, 0.8895]]}, "structure_after_r2scan": {"lattice_angstrom": [[11.424, 0.0, 0.0], [-5.712, 9.894, 0.0], [0.0, 0.0, 26.626]], "sites_fractional": [["W", 0.1448, 0.661, 0.066], ["Se", 0.8101, 0.3269, 0.0033], ["Se", 0.8101, 0.3278, 0.1288], ["W", 0.3103, 0.9939, 0.0656], ["Se", 0.9776, 0.6617, 0.0037], ["Se", 0.9777, 0.6617, 0.1282], ["W", 0.1445, 0.1609, 0.0659], ["Se", 0.811, 0.8285, 0.0028], ["Se", 0.8104, 0.8274, 0.1286], ["W", 0.3107, 0.494, 0.0659], ["Se", 0.9772, 0.1614, 0.0039], ["Se", 0.9773, 0.1606, 0.1287], ["W", 0.4769, 0.8277, 0.0657], ["Se", 0.1444, 0.4939, 0.0033], ["Se", 0.1445, 0.4945, 0.129], ["W", 0.4765, 0.3273, 0.0652], ["Se", 0.1444, 0.9947, 0.0028], ["Se", 0.1442, 0.9944, 0.1287], ["W", 0.6441, 0.6616, 0.0653], ["Se", 0.31, 0.3276, 0.0028], ["Se", 0.3108, 0.3274, 0.1286], ["W", 0.8099, 0.9938, 0.0659], ["Se", 0.4766, 0.6609, 0.0028], ["Se", 0.4777, 0.6613, 0.1283], ["W", 0.6436, 0.1608, 0.066], ["Se", 0.3101, 0.827, 0.0029], ["Se", 0.3107, 0.8278, 0.1287], ["W", 0.8099, 0.494, 0.0657], ["Se", 0.4773, 0.1606, 0.0029], ["Se", 0.4766, 0.1611, 0.1284], ["W", 0.9777, 0.829, 0.0658], ["Se", 0.6439, 0.4943, 0.0026], ["Se", 0.6418, 0.4941, 0.1275], ["W", 0.9773, 0.3283, 0.0662], ["Se", 0.6436, 0.9946, 0.003], ["Se", 0.6434, 0.9939, 0.1286], ["O", 0.9116, 0.4342, 0.5704], ["O", 0.0077, 0.9916, 0.2659], ["Ga", 0.1754, 0.0207, 0.7165], ["Ga", 0.9667, 0.754, 0.7939], ["O", 0.4948, 0.4336, 0.7514], ["O", 0.9027, 0.7669, 0.6421], ["O", 0.1745, 0.4567, 0.6141], ["N", 0.1171, 0.9517, 0.4663], ["O", 0.9536, 0.6836, 0.5241], ["Ga", 0.1019, 0.4731, 0.4091], ["O", 0.3982, 0.9981, 0.8923], ["O", 0.5938, 0.158, 0.5002], ["N", 0.7686, 0.7604, 0.4709], ["O", 0.2759, 0.5943, 0.5147], ["Zr", 0.414, 0.7891, 0.4757], ["O", 0.241, 0.6723, 0.8553], ["O", 0.1725, 0.9219, 0.5816], ["Ga", 0.318, 0.5997, 0.5833], ["O", 0.9827, 0.5974, 0.7871], ["O", 0.2507, 0.7154, 0.6837], ["O", 0.8304, 0.3456, 0.289], ["O", 0.1224, 0.8388, 0.8331], ["O", 0.6249, 0.0395, 0.8154], ["O", 0.1213, 0.1719, 0.5741], ["O", 0.9709, 0.4904, 0.9003], ["Ga", 0.9986, 0.3559, 0.2925], ["O", 0.5112, 0.4399, 0.49], ["O", 0.0801, 0.1057, 0.3665], ["O", 0.1971, 0.449, 0.8047], ["Zr", 0.2902, 0.8621, 0.6128], ["N", 0.5484, 0.9412, 0.7004], ["Ga", 0.5031, 0.3983, 0.3661], ["Ga", 0.3608, 0.8739, 0.7214], ["O", 0.1972, 0.7374, 0.4759], ["O", 0.4021, 0.4983, 0.5637], ["N", 0.2473, 0.4103, 0.6995], ["O", 0.4101, 0.8894, 0.5397], ["Zr", 0.7919, 0.2962, 0.4647], ["Zr", 0.6773, 0.2618, 0.3444], ["O", 0.706, 0.1598, 0.4087], ["O", 0.7724, 0.9418, 0.7885], ["Ga", 0.4496, 0.2138, 0.6154], ["O", 0.8061, 0.7118, 0.8307], ["Zr", 0.9399, 0.0128, 0.6224], ["O", 0.5205, 0.2618, 0.4009], ["Ga", 0.9334, 0.2521, 0.7011], ["Ga", 0.7635, 0.6265, 0.6765], ["Ga", 0.6161, 0.1194, 0.6745], ["O", 0.7909, 0.4768, 0.6696], ["O", 0.6021, 0.3791, 0.3105], ["O", 0.8211, 0.8552, 0.3624], ["Ga", 0.9054, 0.2668, 0.5833], ["O", 0.3882, 0.9231, 0.4258], ["Zr", 0.662, 0.7548, 0.406], ["O", 0.7133, 0.4159, 0.4822], ["Ga", 0.8247, 0.579, 0.3783], ["Zr", 0.8284, 0.4339, 0.7452], ["Ga", 0.9027, 0.5391, 0.2761], ["Zr", 0.6063, 0.8073, 0.6605], ["O", 0.5801, 0.7331, 0.7379], ["O", 0.8206, 0.4167, 0.3896], ["O", 0.4989, 0.6211, 0.8343], ["Zr", 0.6218, 0.6208, 0.7828], ["Zr", 0.0516, 0.5059, 0.8349], ["O", 0.616, 0.8935, 0.5052], ["Zr", 0.3456, 0.466, 0.4848], ["Ga", 0.9119, 0.9888, 0.743], ["O", 0.0729, 0.5488, 0.2776], ["O", 0.7931, 0.6237, 0.7448], ["O", 0.477, 0.054, 0.6124], ["Ga", 0.6831, 0.5616, 0.4693], ["Zr", 0.3064, 0.8794, 0.835], ["O", 0.179, 0.6755, 0.5856], ["O", 0.2648, 0.187, 0.7554], ["Zr", 0.6078, 0.0389, 0.5529], ["Ga", 0.1596, 0.2783, 0.3387], ["O", 0.3405, 0.366, 0.3478], ["Ga", 0.95, 0.8021, 0.4706], ["O", 0.7205, 0.9286, 0.5951], ["O", 0.5544, 0.8471, 0.4011], ["O", 0.3965, 0.7903, 0.7825], ["O", 0.3818, 0.175, 0.5478], ["O", 0.5187, 0.2145, 0.6864], ["Ga", 0.7612, 0.3905, 0.6095], ["O", 0.0855, 0.2674, 0.2743], ["Ga", 0.4276, 0.4498, 0.6888], ["O", 0.811, 0.9289, 0.6839], ["Ga", 0.5943, 0.9039, 0.7683], ["Zr", 0.4676, 0.2264, 0.7567], ["O", 0.3747, 0.0133, 0.773], ["Zr", 0.1819, 0.0625, 0.5342], ["O", 0.823, 0.1833, 0.5238], ["Ga", 0.1759, 0.0821, 0.4161], ["O", 0.9641, 0.7022, 0.4181], ["N", 0.9682, 0.2085, 0.6365], ["Zr", 0.0728, 0.5939, 0.524], ["O", 0.2065, 0.4099, 0.4353], ["O", 0.0416, 0.3469, 0.3589], ["Zr", 0.4908, 0.2557, 0.4791], ["Ga", 0.547, 0.9974, 0.3877], ["O", 0.2649, 0.9456, 0.6832], ["O", 0.7887, 0.5305, 0.2281], ["Ga", 0.7301, 0.8342, 0.5319], ["O", 0.3597, 0.302, 0.6411], ["Zr", 0.8235, 0.1432, 0.8146], ["O", 0.1697, 0.9422, 0.3629], ["O", 0.0055, 0.4399, 0.7074], ["N", 0.6511, 0.5613, 0.3944], ["O", 0.7627, 0.2255, 0.7177], ["O", 0.5596, 0.0722, 0.3272], ["Ga", 0.347, 0.6215, 0.8178], ["Ga", 0.1767, 0.3023, 0.7584], ["Ga", 0.1781, 0.2897, 0.6335], ["O", 0.4763, 0.6443, 0.4557], ["O", 0.7222, 0.2072, 0.6133], ["O", 0.4459, 0.7485, 0.6162], ["Ga", 0.5581, 0.5196, 0.5907], ["N", 0.9863, 0.1777, 0.7558], ["O", 0.9277, 0.9151, 0.5526], ["O", 0.6509, 0.3398, 0.7822], ["O", 0.1652, 0.6383, 0.3776], ["Zr", 0.9911, 0.9019, 0.3285], ["Ga", 0.8959, 0.7436, 0.576], ["O", 0.7063, 0.6642, 0.5603], ["O", 0.6016, 0.3787, 0.5897], ["O", 0.9949, 0.4441, 0.4674], ["O", 0.0148, 0.9045, 0.752], ["Ga", 0.1779, 0.5299, 0.6808], ["O", 0.9147, 0.1665, 0.8781], ["N", 0.5858, 0.5956, 0.657], ["O", 0.8922, 0.3447, 0.8033], ["O", 0.9137, 0.673, 0.3185], ["O", 0.0939, 0.0738, 0.6699], ["Zr", 0.1792, 0.8034, 0.4082], ["O", 0.2911, 0.213, 0.4632], ["H", 0.7655, 0.4548, 0.2061], ["H", 0.1238, 0.5988, 0.3078], ["H", 0.029, 0.085, 0.2594], ["H", 0.6285, 0.4295, 0.2791], ["H", 0.9227, 0.1611, 0.9138], ["H", 0.8148, 0.7616, 0.861], ["H", 0.0021, 0.5559, 0.9271], ["H", 0.4958, 0.0463, 0.892]]}, "definitions": "The barrier for holes is the channel's valence edge less the insulator's, and that for electrons is the insulator's conduction edge less the channel's. By our own rule, the glass's valence edge passes over one filled level for every 20 anions, which in oxides usually puts it 0.2 to 0.7 eV under the highest, and with nitrogen can put it further. Its conduction edge passes over up to as many empty levels that are spread over fewer than ten atoms.", "run_times": ["r²SCAN and HSE06 on the channel in our DFT code, 2 runs (3 to 12 atoms): 24 to 45 s each on 16 vCPUs (AMD EPYC, Intel Xeon).", "melt, quench and vibrations of the glass with PET-MAD, 6 runs (118 atoms): 2,119 to 3,354 s each on 4 vCPUs (AMD EPYC).", "r²SCAN relaxation of the glass in our DFT code, 6 runs (118 atoms): 194 to 654 s each on 16 vCPUs (AMD EPYC).", "levels of the glass in our DFT code, once with HSE06 and twice with dielectric-dependent PBE0, 6 runs (118 atoms): 356 to 758 s each on 16 vCPUs (AMD EPYC, Intel Xeon).", "melt and quench of the film with PET-MAD, 16 runs (143 atoms): 2,160 to 3,757 s each on 4 vCPUs (AMD EPYC).", "relaxation of the sheet on the film with PET-MAD and D3, 16 runs (179 atoms): 588 to 1,234 s each on 4 vCPUs (AMD EPYC).", "r²SCAN+rVV10 relaxation of the stack in our DFT code, 16 runs (179 atoms): 93 to 148 s each on 16 vCPUs (AMD EPYC, Intel Xeon)."]}